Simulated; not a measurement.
{"formula": "Tl2HgSiTe4", "space_group": "I-42m", "property": "refractive index and optical absorption", "method": {"name": "r²SCAN+rVV10 by independent particles, moved to HSE06's gap, without excitons, local fields, phonons or spin–orbit coupling", "program": "dft", "known_error": "In our tests on 54 crystals with direct gaps over 1.2 eV, it missed the refractive index measured below the gap by 3% on average, while Abbe numbers were about a quarter too high, and absorption near the edge was often only half the measured."}, "notes": ["If p, d or f levels of Tl, Hg and Te form a band edge, spin–orbit coupling mixes them, which can brighten a weak or forbidden transition, though not one that parity forbids, and can shrink the spread between polarisations.", "Coordinates of k are in the reciprocal axes of the conventional cell.", "The remaining notes are on the crystal's structure and ground state.", "Without spin–orbit coupling, a narrow gap in r²SCAN+rVV10 of a compound of Sb, Te, Hg or Tl can be too wide as well as too narrow."], "caution": "Some of these results are doubtful; see the notes after them.", "values": {"refractive_index_at_long_wavelengths": 3.48, "electronic_permittivity": 12.1, "refractive_index_at_589_nm": 4.06, "refractive_index_at_589_nm_by_polarisation": {"across c": 3.57, "along c": 4.92}, "birefringence_at_long_wavelengths": 0.156, "birefringence_at_589_nm": 1.351, "abbe_number": null, "onset_of_direct_absorption_at_1_per_μm_eV": 1.17, "onset_above_band_gap_eV": 0.29, "onset_of_direct_absorption_at_10_per_μm_eV": 1.66, "direct_absorption_at_589_nm_per_μm": 24, "efficiency_of_an_ideal_solar_cell_0.5_μm_thick_by_direct_absorption_percent": 22.2}, "structure": {"cell": {"a": 8.42, "c": 7.092}, "sites": [["Tl", "4c", 0, 0.5, 0], ["Hg", "2a", 0, 0, 0], ["Si", "2b", 0, 0, 0.5], ["Te", "8i", 0.1708, 0.1708, 0.2839]], "relaxed_in": "r²SCAN+rVV10", "starting_structure": "a calculated one, made by putting other elements into a structure from the Materials Project or the Crystallography Open Database and relaxing it with the learned potential PET-OMat"}, "ground_state": {"method": "r²SCAN+rVV10", "program": "dft", "energy_above_hull_meV_per_atom": 0, "magnetic_order": "none"}, "notes_on_the_results": {"notes": ["Every transition is moved up by 0.17 eV, which makes the least direct gap 1.04 eV, as in HSE06. The band gap in HSE06 is 0.88 eV, and without phonons nothing is absorbed between the two.", "The transition across r²SCAN+rVV10's least direct gap, at a point near k = (1, 0, 0.13), is forbidden or nearly so: its Kane energy 2|p|²/m is under 0.01 eV. The first transition at that point whose mean Kane energy is 1 eV or more lies 0.50 eV higher.", "Some polarisation reaches 1 per μm at 1.14 eV, and at 1.55 eV all of them do, a spread of 0.40 eV. By axis, it is first reached at 1.14 eV across c and 1.55 eV along c.", "Up to 8 eV, the mean ε₂, smoothed by 0.1 eV, has a peak of 17 at 3.9 eV.", "Light of 589 nm lies above the direct gap, so the index there is the real part of a complex one, which we haven't tested and which can change fast with the wavelength. The mean index doesn't rise from 656 nm to 486, where it is 4.12 and 4.06, so it has no Abbe number.", "Sunlight (AM1.5G) offers 52.1 mA/cm² above the band gap of 0.88 eV, of which a film 500 nm thick on a mirror, with no reflection at its front, absorbs 40.9 by direct transitions. With only the radiative loss of a perfect absorber with that gap, a film's efficiency would be 22.2%.", "Spin–orbit coupling, which is left out, narrows the least direct gap by 0.22 eV, and may move the onsets by as much.", "The onsets share the error of HSE06's gap. In our tests on 27 semiconductors to which it gave under 1 eV, HSE06 missed the measured gap by 0.2 eV on average."]}, "run_times": {"this_property": ["HSE06 single point with band energies (8 atoms, 4×4×4 k-mesh, bands at 6 k-points): 22 s on 16 vCPUs (AMD EPYC).", "r²SCAN+rVV10 single point with independent-particle optics (8 atoms, 5×5×5 k-mesh, 102 bands, k·p interpolation between the k-points): 1.7 min on 4 vCPUs (Intel Xeon).", "r²SCAN+rVV10 single point with independent-particle optics (8 atoms, 5×5×5 k-mesh, 1 k-point for the optics, 14 empty bands): 33 s on 4 vCPUs (Intel Xeon).", "Together these used 15 vCPU-minutes."]}}